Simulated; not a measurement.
{"formula": "Ca3Mg", "space_group": "Cmcm", "property": "relaxed structure and formation energy", "method": {"name": "r²SCAN", "program": "dft", "known_error": "On alloys and other crystals with few anions or none in our tests, it missed measured formation enthalpies by 0.05 eV per atom and volumes by 1.5% on average. Its competing phases and elements may have used any of our builds. Put on one zero, their energies agreed within 0.13 meV per atom in nine of ten, but about one magnetic run in fifty ended in another state."}, "notes": ["A learned potential took the relaxation's first steps, and DFT finished it. No distortion of lower symmetry was looked for, except any that an order of spins or orbitals brings, so the crystal may be unstable against one.", "The hull is built from a list of measured and predicted phases of these elements, in the same method. Most of those were relaxed by a learned potential and then loosely by DFT, which in a few left the potential's cell as it was.", "The states at the Fermi level are averaged over about 0.1 eV.", "A label such as Ca1 counts that element's sites, in the structure's order.", "The formation energy is relative to fcc Ca and hcp Mg."], "caution": "Some of these results are doubtful; see the notes after them.", "values": {"formation_energy_eV_per_atom": -0.012, "energy_above_hull_meV_per_atom": 37, "cohesive_energy_eV_per_atom": 2.0, "band_gap_eV": 0.0, "states_at_fermi_level_per_eV_per_atom": 0.83, "unenhanced_sommerfeld_coefficient_mJ_per_K2_per_mol_of_atoms": 1.95, "density_g_per_cm3": 1.58, "volume_Å3_per_atom": 38.09, "magnetic_order": "antiferromagnetic", "kind_of_order_is_decided_in_this_method": false, "net_moment_μB_per_formula_unit": 0.0, "dimensions_of_bonding": 3, "is_polar": false, "nearest_neighbours_Å": {"Ca–Mg": 3.43}, "neighbours": {"Ca1": "2 Mg at 3.46 Å (71° apart) and 10 Ca (4 at 3.92, 4 at 3.98 and 2 at 4.00 Å)", "Ca2": "3 Mg (2 at 3.43 and 1 at 3.54 Å) and 9 Ca at 3.92 to 4.00 Å", "Mg": "8 Ca (4 at 3.43, 2 at 3.46 and 2 at 3.54 Å)"}, "lowest_mixture_of_other_formulas": [{"formula": "Ca", "share_of_atoms": 0.625}, {"formula": "CaMg2", "space_group": "P6_3/mmc", "share_of_atoms": 0.375, "formation_energy_eV_per_atom": -0.131, "structure_is_from": "the Materials Project"}], "energy_above_that_mixture_meV_per_atom": 37}, "structure": {"cell": {"a": 4.002, "b": 14.082, "c": 10.812}, "sites": [["Ca", "4c", 0, 0.0446, 0.25], ["Ca", "8f", 0, 0.3644, 0.045], ["Mg", "4c", 0, 0.7447, 0.25]], "relaxed_in": "r²SCAN", "before_relaxation": {"source": "a calculated one from the Alexandria database", "space_group": "P2_1/m", "cell": {"a": 3.97, "b": 10.672, "c": 7.351, "beta": 105.59}, "sites": [["Ca", "2e", 0.0447, 0.25, 0.086], ["Ca", "4f", 0.3667, 0.0448, 0.7304], ["Mg", "2e", 0.7471, 0.25, 0.4865]]}}, "notes_on_the_results": {"notes": ["The crystal's relaxation began in space group P2_1/m with 8 atoms in the primitive cell, and ended within 0.03 Å of the higher symmetry of space group Cmcm.", "Another structure of this formula, one from Alexandria in space group P4/mmm, lies 21 meV per atom below the crystal. That structure has a formation energy of −0.033 eV per atom and 37.3 Å³ per atom, and is listed with 4 atoms in its primitive cell. On its own mesh of k-points, that structure's gap is zero in r²SCAN.", "The relaxed crystal is itself among the listed phases, one built by analogy with a form of Ca₃Zn.", "The magnetic order is undecided, since the lowest states are too close to rank with confidence. Only some starts reach its moments, and DFT often gives such a metal moments that the real one lacks, so this one's may not be real."]}, "run_times": {"relaxation_and_ground_state": ["The learned potential PET-MAD, first guess at the structure, which DFT may not use (8 atoms): 13 s on 4 vCPUs (Intel Xeon).", "r²SCAN single point, 9 runs (8 atoms): from 10 s (112 k-points, light settings) to 52 s (108 k-points, spin-polarised, light settings) on 4 vCPUs (AMD EPYC), summing to 5.1 min.", "r²SCAN single point, 3 runs (spin-polarised, light settings): from 15 s (8 atoms, 108 k-points) to 26 s (16 atoms, 56 k-points) on 16 vCPUs (AMD EPYC), summing to 59 s.", "r²SCAN relaxation, 5 runs: from 14 s (8 atoms, 128 k-points, 6 steps) to 1.9 min (16 atoms, 162 k-points, spin-polarised, 4 steps) on 16 vCPUs (AMD EPYC), summing to 3.8 min.", "r²SCAN single point with band energies (16 atoms, 162 k-points, bands at 141 k-points, spin-polarised): 88 s on 16 vCPUs (AMD EPYC).", "Together these used 2.0 vCPU-hours."]}}